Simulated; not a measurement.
{"formula": "Ti3IrO", "space_group": "Cmcm", "property": "relaxed structure and formation energy", "method": {"name": "r²SCAN", "program": "dft", "known_error": "On compounds other than oxides and halides in our tests, it missed measured formation enthalpies by 0.06 eV per atom and volumes by 1.6% on average. Its competing phases and elements may have used one too. Put on one zero, their energies agreed within 0.13 meV per atom in nine of ten, but about one magnetic run in fifty ended in another state."}, "notes": ["A learned potential took the relaxation's first steps, and DFT finished it. No distortion of lower symmetry was looked for, except any that an order of spins or orbitals brings, so the crystal may be unstable against one.", "The values with spin–orbit coupling rest on a further run, with no atom moved. All the others leave it out.", "The hull is built from a list of measured and predicted phases of these elements, in the same method. Most of those were relaxed by a learned potential and then loosely by DFT, which in a few left the potential's cell as it was.", "In our tests the cohesive energies of 22 transition metals missed by 0.4 eV per atom on average, and a compound carries its elements' errors in proportion.", "The states at the Fermi level are averaged over about 0.1 eV.", "A label such as Ti1 counts that element's sites, in the structure's order.", "The formation energy is relative to ω-Ti (lower in r²SCAN than its usual form), fcc Ir and O₂ molecules.", "Our list of phases has no other structure of this formula, so none was compared."], "structure": {"cell": {"a": 2.993, "b": 10.837, "c": 8.277}, "sites": [["Ti", "4c", 0, 0.0438, 0.25], ["Ti", "8f", 0, 0.3689, 0.0515], ["Ir", "4c", 0, 0.7458, 0.25], ["O", "4a", 0, 0, 0]], "relaxed_in": "r²SCAN", "before_relaxation": {"source": "a calculated one from the Open Quantum Materials Database", "space_group": "Cmcm", "cell": {"a": 2.991, "b": 10.849, "c": 8.3}, "sites": [["Ti", "4c", 0, 0.0426, 0.25], ["Ti", "8f", 0, 0.3687, 0.0501], ["Ir", "4c", 0, 0.7458, 0.25], ["O", "4a", 0, 0, 0]]}}, "values": {"formation_energy_eV_per_atom": -1.6, "energy_above_hull_meV_per_atom": 0, "cohesive_energy_eV_per_atom": 6.4, "band_gap_eV": 0.0, "states_at_fermi_level_per_eV_per_atom": 0.66, "unenhanced_sommerfeld_coefficient_mJ_per_K2_per_mol_of_atoms": 1.57, "density_g_per_cm3": 8.71, "volume_Å3_per_atom": 13.42, "magnetic_order": "none", "formation_energy_with_spin_orbit_eV_per_atom": -1.601, "band_gap_with_spin_orbit_eV": 0.0, "states_at_fermi_level_with_spin_orbit_per_eV_per_atom": 0.67, "dimensions_of_bonding": 3, "is_polar": false, "nearest_neighbours_Å": {"Ti–O": 2.11, "Ti–Ir": 2.59}, "neighbours": {"Ti1": "2 O at 2.12 Å (154° apart), 3 Ir (2 at 2.65 and 1 at 3.23 Å) and 10 Ti (4 at 2.92, 2 at 2.99 and 4 at 3.06 Å)", "Ti2": "2 O at 2.11 Å (91° apart), 3 Ir (2 at 2.59 and 1 at 2.79 Å) and 10 Ti at 2.92 to 3.29 Å", "Ir": "9 Ti (8 at 2.59 to 2.79 and 1 at 3.23 Å) and 2 Ir at 2.99 Å", "O": "6 Ti (4 at 2.11 and 2 at 2.12 Å) [OTi₆ octahedron]"}, "lowest_mixture_of_other_formulas": [{"formula": "Ti4Ir2O", "space_group": "Fd-3m", "share_of_atoms": 0.7, "formation_energy_eV_per_atom": -1.434, "structure_is_by_analogy": true}, {"formula": "Ti2O", "space_group": "Pnnm", "share_of_atoms": 0.3, "formation_energy_eV_per_atom": -1.986, "structure_is_by_analogy": true}], "energy_above_that_mixture_meV_per_atom": 0}, "notes_on_the_results": {"notes": ["The relaxed crystal is itself among the listed phases, one from OQMD.", "No lower state came from starting with parallel or opposed spins."]}, "run_times": {"relaxation_and_ground_state": ["The learned potential PET-MAD, first guess at the structure, which DFT may not use (10 atoms): 11 s on 4 vCPUs (AMD EPYC).", "r²SCAN single point, 9 runs (10 atoms): from 10 s (288 k-points, light settings) to 26 s (288 k-points, spin-polarised, light settings) on 4 vCPUs (AMD EPYC), summing to 2.7 min.", "r²SCAN single point, 3 runs (spin-polarised, light settings): from 14 s (10 atoms, 288 k-points) to 17 s (20 atoms, 144 k-points) on 16 vCPUs (AMD EPYC), summing to 47 s.", "r²SCAN relaxation (10 atoms, 324 k-points, 6 steps): 12 s on 16 vCPUs (AMD EPYC).", "r²SCAN single point with band energies (10 atoms, 432 k-points, bands at 273 k-points): 10 s on 16 vCPUs (AMD EPYC).", "r²SCAN single point with density of states (10 atoms, 144 k-points, 1,152-point k-mesh for the density of states): 6 s on 16 vCPUs (AMD EPYC).", "r²SCAN+SOC single point with density of states (10 atoms, 144 k-points, 1,152-point k-mesh for the density of states): 17 s on 16 vCPUs (AMD EPYC).", "Together these used 36 vCPU-minutes."]}}